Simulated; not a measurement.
{"formula": "Sb2S3", "space_group": "C2/m", "property": "point defect", "of": {"defect": "Cl on S's site", "site": ["S", "4i", 0.4263, 0, 0.6556]}, "method": {"name": "HSE06 supercell at one k-point, with the atoms held where r²SCAN+rVV10 left them after a search in PBEsol, and corrected for its size", "program": "VASP 6.6.1, with our DFT code for the band gap and the permittivities, and pydefect 0.10.1 for the correction"}, "notes": ["Charges from +1 to −1 were calculated, in a supercell of 50 atoms whose images lie 11.2 Å apart. There, at one mean-value k-point, away from Γ, VASP relaxed 13 defect structures with PBEsol, and then, with r²SCAN+rVV10, the best at each charge that the defect held. A relaxation stops, often at its first step in the second functional, once it is predicted to gain under 4 meV more in the first or 8 meV in the second, and that gain is counted. One that runs out of steps may have up to 50 meV left. The size correction (after Kumagai and Oba) uses a static permittivity of 9 to 70 by axis. Of three sites it is on the one that is lowest at a charge of +1, by 0.07 and 0.30 eV in PBEsol. Its other charges were started only there, and on another site its levels may differ.", "Only the nearest neighbours are listed, so longer bonds may be left out.", "The remaining notes are on the crystal's structure and ground state.", "The gap in r²SCAN+rVV10 is typically 20 to 30% too narrow, by our tests."], "caution": "Some of these results are doubtful; see the notes after them.", "structure": {"cell": {"a": 13.762, "b": 3.805, "c": 11.176, "beta": 80.95}, "sites": [["Sb", "4i", 0.1284, 0, 0.4894], ["Sb", "4i", 0.2847, 0, 0.8319], ["S", "4i", 0.1342, 0, 1.0729], ["S", "4i", 0.2925, 0, 0.3682], ["S", "4i", 0.4263, 0, 0.6556]], "relaxed_in": "r²SCAN+rVV10", "starting_structure": "a guess, made by putting other elements into a known structure and scaling its cell"}, "values": {"host_band_gap_eV": 1.61, "stable_charges": null, "transition_levels": [{"charges": "+1/-1", "above_valence_band_eV": null, "below_conduction_band_eV": null}]}, "ground_state": {"method": "r²SCAN+rVV10", "program": "our DFT code", "energy_above_hull_meV_per_atom": 50, "magnetic_order": "none"}, "notes_on_the_results": {"notes": ["VASP then ran HSE06 on two of the defect's structures and on the perfect cell, with the atoms held. Those are the states that were stable in r²SCAN or might become so, and the hybrid hasn't tested any other charge. The valence-band top is the perfect cell's highest level, moved by r²SCAN's step from its k-point to the true top, and the gap of 1.6 eV is HSE06's by our DFT code. These values leave out spin–orbit coupling, which narrows the ground state's gap by 0.04 eV.", "The study in r²SCAN has these doubts. At a charge of −1, but for the move of the conduction-band bottom to HSE06's, electrons are bound hardly more deeply than in the perfect crystal, if at all, and may lie on the host. So that charge isn't counted. Whether a charge more negative than +1 is stable isn't known, since that turns on an energy that this method can't give. The hybrid ran only on its structures, so a level beside a charge of −1 isn't settled here either.", "As the Fermi level rises through the gap, the defect's charge seems to go from +1 to −1. (+1/−1) isn't settled, and came out 1.59 eV above the valence-band top and 0.01 eV below the conduction-band bottom. It takes more than one electron at once, but there the charge 0 lies 0.01 eV higher by a hydrogen-like estimate, so near that a negative U isn't shown.", "Counting from the valence-band top, the study from r²SCAN+rVV10's energies, in the same gap, has (+1/−1) at 1.47 eV. Not all of that study's levels are settled.", "At a charge of +1, it has 3 Sb at 2.82 to 2.93 Å, where S had 3 Sb at 2.54 to 2.68 Å. At a charge of −1, it has 3 Sb at 2.83 to 3.16 Å, where S had 3 Sb at 2.54 to 2.68 Å.", "The remaining notes are on the crystal's structure and ground state.", "The crystal's relaxation moved far from the starting structure.", "Started from a learned potential's guess instead, DFT relaxes the crystal into another form, with space group C2/m and 26.08 Å³ per atom, which is 12 meV per atom lower.", "The crystal lies 50 meV per atom above another structure of this formula, one from the Materials Project in space group Pnma."], "on_the_method": {"known_error": "Twenty donors' levels were 0.13 eV from measured ones on average, but the eight deeper than 0.1 eV were 0.3 off and the worst 1.2."}}, "run_times": {"this_property": ["Our DFT code, r²SCAN single point, 2 runs (10 atoms): 7 s (36 k-points) and 14 s (144 k-points) on 4 vCPUs (AMD EPYC).", "Our DFT code, r²SCAN single point with band energies (10 atoms, 36 k-points, bands at 98 k-points): 6 s on 16 vCPUs (AMD EPYC).", "Our DFT code, r²SCAN single point with band energies, 2 runs (10 atoms, 36 k-points): 9 s (bands at 15 k-points) and 12 s (bands at 31 k-points) on 4 vCPUs (AMD EPYC).", "Our DFT code, HSE06 single point with band energies (10 atoms, 60 k-points, bands at 3 k-points): 2.5 min on 16 vCPUs (AMD EPYC).", "Our DFT code, r²SCAN single point with band energies (10 atoms, 96 k-points, bands at 4 k-points): 12 s on 4 vCPUs (Intel Xeon).", "Our DFT code, r²SCAN DFPT Γ-point phonons, permittivity and Born charges with their ground state (10 atoms, 96 k-points, further k-points of its own for the field's response): 47 s on 16 vCPUs (AMD EPYC).", "Our DFT code, r²SCAN DFPT Γ-point phonons with their ground state (10 atoms, 405 k-points): 82 s on 16 vCPUs (AMD EPYC).", "pydefect, finite-size charge corrections, 14 runs: 2 to 3 s each on 4 vCPUs (AMD EPYC), summing to 31 s.", "Its runs, timed or not, include those on the perfect crystal, and the semilocal search for the defect's structures."]}}